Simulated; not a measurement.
{"formula": "Hf2FeSi", "space_group": "Cmcm", "property": "relaxed structure and formation energy", "method": {"name": "r²SCAN", "program": "dft", "known_error": "On magnetic metals in our tests, it missed measured formation enthalpies by 0.08 eV per atom and volumes by 2% on average. Its competing phases and elements may have used any of our builds. Put on one zero, their energies agreed within 0.13 meV per atom in nine of ten, but about one magnetic run in fifty ended in another state."}, "notes": ["A learned potential took the relaxation's first steps, and DFT finished it. No distortion of lower symmetry was looked for, except any that an order of spins or orbitals brings, so the crystal may be unstable against one.", "The values with spin–orbit coupling rest on a further run, with no atom moved and the spins started along c. All the others leave it out.", "The hull is built from a list of measured and predicted phases of these elements, in the same method. Most of those were relaxed by a learned potential and then loosely by DFT, which in a few left the potential's cell as it was.", "In our tests the cohesive energies of 22 transition metals missed by 0.4 eV per atom on average, and a compound carries its elements' errors in proportion.", "The states at the Fermi level are averaged over about 0.1 eV.", "A label such as Hf1 counts that element's sites, in the structure's order.", "The formation energy is relative to hcp Hf, ferromagnetic bcc Fe and diamond Si.", "Our list of phases has no other structure of this formula, so none was compared.", "r²SCAN puts the magnetic metals Cr, Fe and Co too low in energy beside many of their compounds, so one that has been made can seem unstable, most of all where that element is among its competing phases. In our tests, the formation energies of CoSb, Co₂P, Zr₂Co, HfCo₂, FeGe, FeSi and Cr₃Si lay about 0.1 to 0.2 eV per atom above measured ones, but those of Pt's alloys with Cr or Fe (CrPt₃, FePt, FePt₃ and Fe₃Pt) lay about as far below.", "r²SCAN can give a metal moments that are too large, or that the real one lacks, and can choose the wrong order."], "caution": "Some of these results are doubtful; see the notes after them.", "values": {"formation_energy_eV_per_atom": -0.509, "energy_above_hull_meV_per_atom": 127, "cohesive_energy_eV_per_atom": 6.02, "band_gap_eV": 0.0, "states_at_fermi_level_per_eV_per_atom": 0.45, "unenhanced_sommerfeld_coefficient_mJ_per_K2_per_mol_of_atoms": 1.07, "density_g_per_cm3": 11.15, "volume_Å3_per_atom": 16.42, "magnetic_order": "ferromagnetic", "kind_of_order_is_decided_in_this_method": false, "net_moment_μB_per_formula_unit": 0.67, "formation_energy_with_spin_orbit_eV_per_atom": -0.515, "band_gap_with_spin_orbit_eV": 0.0, "states_at_fermi_level_with_spin_orbit_per_eV_per_atom": 0.45, "dimensions_of_bonding": 3, "is_polar": false, "nearest_neighbours_Å": {"Fe–Si": 2.44, "Hf–Fe": 2.66, "Hf–Si": 2.77}, "neighbours": {"Hf1": "6 Fe (4 at 2.66 and 2 at 2.83 Å), 2 Si at 2.77 Å and 6 Hf (2 at 3.06, 2 at 3.14 and 2 at 3.32 Å)", "Hf2": "5 Si at 2.78 Å, 8 Hf (2 at 3.14, 4 at 3.30 and 2 at 3.32 Å) and 2 Fe at 3.34 Å", "Fe": "2 Si at 2.44 Å, 8 Hf (4 at 2.66, 2 at 2.83 and 2 at 3.34 Å) and 4 Fe (2 at 3.13 and 2 at 3.32 Å)", "Si": "2 Fe at 2.44 Å (86° apart) and 7 Hf (2 at 2.77 and 5 at 2.78 Å)"}, "shortest_distances_of_other_pairs_Å": {"Si–Si": 3.32}, "lowest_mixture_of_other_formulas": [{"formula": "Hf2Si", "space_group": "I4/mcm", "share_of_atoms": 0.5, "formation_energy_eV_per_atom": -0.789, "structure_is_from": "the Materials Project"}, {"formula": "Hf2Fe3Si", "space_group": "P6_3/mmc", "share_of_atoms": 0.5, "formation_energy_eV_per_atom": -0.483, "structure_is_from": "the Materials Project"}], "energy_above_that_mixture_meV_per_atom": 127}, "structure": {"cell": {"a": 3.325, "b": 19.065, "c": 4.145}, "sites": [["Hf", "4c", 0, 0.0589, 0.25], ["Hf", "4c", 0, 0.6988, 0.25], ["Fe", "4c", 0, 0.4385, 0.25], ["Si", "4c", 0, 0.8447, 0.25]], "relaxed_in": "r²SCAN", "before_relaxation": {"source": "a calculated one from the Alexandria database", "space_group": "Cmcm", "cell": {"a": 3.311, "b": 19.113, "c": 4.157}, "sites": [["Hf", "4c", 0, 0.0595, 0.25], ["Hf", "4c", 0, 0.6986, 0.25], ["Fe", "4c", 0, 0.4394, 0.25], ["Si", "4c", 0, 0.8442, 0.25]]}}, "notes_on_the_results": {"notes": ["The magnetic order is undecided, since the lowest states are too close to rank with confidence."]}, "run_times": {"relaxation_and_ground_state": ["The learned potential PET-OMat, first guess at the structure, which DFT may not use (8 atoms): 14 s on 4 vCPUs (AMD EPYC).", "r²SCAN single point, 7 runs (8 atoms): from 19 s (336 k-points, light settings) to 54 s (336 k-points, spin-polarised, light settings) on 4 vCPUs (Intel Xeon), summing to 4.3 min.", "r²SCAN single point, 14 runs (spin-polarised): from 10 s (16 atoms, 168 k-points, light settings) to 2.3 min (32 atoms, 108 k-points, light settings) on 16 vCPUs, summing to 8.0 min.", "r²SCAN relaxation, 3 runs (spin-polarised): from 20 s (16 atoms, 144 k-points, 6 steps) to 66 s (16 atoms, 400 k-points, 5 steps) on 16 vCPUs, summing to 2.1 min.", "r²SCAN single point (8 atoms, 200 k-points, spin-polarised, light settings): 89 s on 4 vCPUs (Intel Xeon).", "r²SCAN single point with band energies (8 atoms, 800 k-points, bands at 292 k-points, spin-polarised): 56 s on 16 vCPUs (Intel Xeon).", "r²SCAN single point with density of states (8 atoms, 189 k-points, 1,512-point k-mesh for the density of states, spin-polarised): 13 s on 16 vCPUs (Intel Xeon).", "r²SCAN+SOC single point with density of states (8 atoms, 189 k-points, 1,512-point k-mesh for the density of states): 88 s on 16 vCPUs (Intel Xeon).", "Together these used 3.8 vCPU-hours."]}}